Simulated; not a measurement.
{"formula": "HfTi2Ir3", "space_group": "P4/mmm", "property": "plasma frequency and Fermi velocity", "method": {"name": "r²SCAN", "program": "The DFT code and BoltzTraP2 26.3.1", "known_error": "In our tests on 28 metals, its plasma frequencies missed the measured ones by 13% in the median and were mostly too high, most of all in the magnets Fe and FeSn, at 1.7 and 2.6 times the measured."}, "notes": ["BoltzTraP2 interpolated the bands from 510 irreducible k-points. The sums over the Fermi surface are at 300 K, without spin–orbit coupling. The plasma frequency is Drude's, unscreened. All electrons are taken to have one mean free path λ, which isn't calculated. Correlations that make electrons heavier are left out."], "structure": {"cell": {"a": 2.99, "c": 10.466}, "sites": [["Hf", "1a", 0, 0, 0], ["Ti", "2g", 0, 0, 0.3397], ["Ir", "1d", 0.5, 0.5, 0.5], ["Ir", "2h", 0.5, 0.5, 0.1884]], "relaxed_in": "r²SCAN", "starting_structure": "a calculated one from the Alexandria database"}, "values": {"plasma_frequency_eV": 3.99, "rms_fermi_velocity_1e5_m_per_s": 3.81, "resistivity_times_mean_free_path_1e-16_ohm_m2": 13.0, "lowest_plasma_frequency_eV": 2.87, "highest_plasma_frequency_eV": 4.45, "resistivity_times_mean_free_path_along_best_axis_1e-16_ohm_m2": 10.8, "resistivity_times_mean_free_path_along_worst_axis_1e-16_ohm_m2": 21.9}, "ground_state": {"method": "r²SCAN", "program": "dft", "energy_above_hull_meV_per_atom": 48, "magnetic_order": "none"}, "notes_on_the_results": {"notes": ["The plasma frequency is 4.45 eV in the ab plane and 2.87 along c, with a root mean square of 3.99. On their own k-mesh, these sums have 0.66 states per eV and atom at the Fermi level.", "The resistivity times λ is 10.8 × 10⁻¹⁶ Ω m² in the ab plane and 21.9 along c, with a harmonic mean of 13.0."]}, "run_times": {"this_property": ["r²SCAN single point with band energies, 4 runs (6 atoms, 486 k-points): from 10 s (bands at 84 k-points) to 25 s (bands at 320 k-points) on 4 vCPUs (AMD EPYC), summing to 78 s.", "r²SCAN single point with band energies (6 atoms, 486 k-points, bands at 510 k-points): 11 s on 16 vCPUs (AMD EPYC).", "BoltzTraP2, band interpolation and Boltzmann transport, 3 runs (6 atoms): from 7 s (9 bands, 84 irreducible k-points) to 11 s (9 bands, 510 irreducible k-points) on 4 vCPUs (AMD EPYC), summing to 27 s.", "Together these used 9.9 vCPU-minutes."]}}